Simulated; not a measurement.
{"film": "amorphous In–Ga–Zn oxide (In:Ga:Zn = 1:3:6)", "defect": "an oxygen vacancy", "method": "Plane-wave PAW DFT in VASP 6.6.1, with the potentials In_d, Ga_d_GW, Zn, O and H, at 450 eV, in a periodic amorphous cell of about 72 metal atoms, made self-consistent at the one k-point (¼, ¼, ¼). Each run begins with a rough one in PBEsol, which in a charged cell gives a BRMIX warning, as it starts from neutral atoms. Every run is a single point at a structure that r²SCAN relaxed in our DFT code, in a cell that a learned potential had quenched. A defect's structure is a minimum from a search about one site. It needn't be the lowest there, nor its charge the stable one. The cell has one defect for about 100 O, and a uniform background cancels any charge. Its O are matched to the perfect film's by the least movement, which also names any vacant site, and a distance from the defect is from the nearest of that site and its H. The O K edge is the absorption of X-rays by one O's 1s electron, in the dipole approximation, as the mean of three polarisations. The cell is made self-consistent, without spin, with a whole 1s electron or half of one taken from that O and from the cell, in the meta-GGA r²SCAN or LAK. With that density held, the empty levels are found at four special k-points. A line's energy is its level, plus the cost in total energy of the whole hole in the same functional, plus one constant for each method, which puts crystalline ZnO's highest peak at 537.6 eV, the median of seven published spectra, which span 1.1 eV. Lines are Gaussians, 1 eV wide at half height, and there are no vibrations or excitations of a second electron. Everything is for 528 to 548 eV. The edge is where the cross-section first reaches 0.25 Mb, the mean energy is weighted by it, and a peak is a maximum that stands out by 3% of the highest. An initial-state shift is the depth of r²SCAN's 1s level with no hole, less the mean in the perfect cell. For that, the levels of the half of the atoms that lie furthest from the defect are aligned with the perfect cell's. The O is the hydroxyl's, or at a vacancy the one within 4 Å whose level the vacancy changes most, up or down. It's compared with the O at the same site of the perfect film. A film's spectrum would be the mean over all its O. In, Ga and Zn count as bonded to O within 2.65, 2.35 and 2.5 Å, and to H within 2.45, 2.2 and 2.25, and H to O within 1.3.", "film's_making": "The film is modelled by 8 cubic, periodic and stoichiometric cells of 154 atoms, with no surface and no hydrogen of their own. A learned potential cooled each from a melt, at 10 K/ps from 1,900 to 700 K, at no pressure. r²SCAN relaxed the cells to zero pressure, though a cube keeps a shear stress of about 1 GPa, and aged them: it put a vacancy (neutral, and +2) or a proton at each O, or a hydride beside each metal atom, relaxed, undid that and relaxed again, and kept any form that was over 0.04 eV lower with no O–O or metal–metal bond. A wider search can still find lower ones. A sputtered or ALD film isn't made so, and its structure may differ.", "known_errors": "At three sites in r²SCAN with a whole hole, a 3×3×3 mesh in place of the four k-points changed the cross-section by 1% on average, and moved the edge and peaks by at most 0.1 eV, though a faint peak can come or go. No larger cell was tried, and no second code has repeated a spectrum.", "lab_check": "Six measured peaks of crystalline β-Ga₂O₃, In₂O₃ and Mg(OH)₂ were compared with our nearest ones. On the scale that we had fixed beforehand, from the highest peaks of ZnO and MgO, r²SCAN's with a whole hole were 1.0 eV off on average, or 30% of the peaks' spacing, which misses our bar of 15%. That matched different peaks of MgO, so after seeing the spectra we set the scale here on ZnO alone. On it the miss is 0.5 eV (15%) with a whole hole in either functional, which is no fresh test. Half a hole does as well on the oxides, but gives no separate first peak in the hydroxide. The heights weren't checked, and we found no measured spectrum of a film like these or of a defect.", "series": "O K edges: oxygen vacancies in amorphous In–Ga–Zn oxide (In:Ga:Zn = 1:3:6)", "cell": {"name": "cell 8, site 78", "atoms_with_no_defect": "In7 Ga21 Zn42 O84", "side_Å": 12.48, "film's_density_g/cm³": 5.44}, "charge": "0", "metals_about_the_vacant_site_in_the_perfect_film": "GaZn3", "atoms_within_4_Å_of_the_defect_or_described_below,_by_their_numbers_in_this_cell,_xyz_in_Å": "the vacant site: 0.00 0.00 0.00; Ga 13: 1.13 0.16 -1.13; Zn 58: 0.30 1.27 0.98; Zn 68: -1.96 -0.10 0.67; Zn 35: 0.09 -2.34 0.28; O 71: 1.27 -1.71 -1.25; O 70: -1.67 1.63 1.46; O 83: -1.66 -1.85 1.52; O 128: 1.37 -2.01 1.70; O 87: 0.81 2.88 0.04; O 90: 0.59 0.69 -2.91; O 91: -1.67 2.01 -1.77; O 74: 1.30 1.03 2.75; O 82: 2.99 0.56 -1.06; Ga 22: 1.26 -0.81 3.09; Ga 11: -1.23 0.81 -3.21; O 76: -2.12 -0.75 -2.80; Ga 20: -0.57 3.40 -1.03; O 139: -3.54 -0.80 -0.14; O 148: -1.09 -3.57 -0.52; Ga 17: 2.97 -2.38 -1.12", "O": "atom 83", "is": "the most changed O within 4 Å", "neighbours_(and_how_many_O_each_metal_has)": "Ga at 1.85 Å (4 O), Zn at 1.97 Å (3 O), Zn at 2.04 Å (5 O), Zn at 2.21 Å (4 O)", "from_the_defect_Å": 2.92, "in_the_perfect_film": "Ga at 1.82 Å (4 O), Zn at 2.00 Å (5 O), Zn at 2.01 Å (4 O), Zn at 2.41 Å (5 O)", "moved_from_there_Å": 0.21, "initial-state_shift_in_r²SCAN_eV": 0.15, "of_which_the_change_from_the_perfect_film_eV": 0.59, "absorption_in_the_perfect_film": {"cross-section_in_Mb_at_every_0.5_eV_from_528_eV": {"r²SCAN, whole hole": "0.00 0.00 0.00 0.00 0.00 0.01 0.03 0.09 0.20 0.35 0.55 0.81 1.01 1.04 0.95 0.81 0.73 0.74 0.85 0.94 0.89 0.84 0.74 0.58 0.52 0.48 0.41 0.37 0.36 0.40 0.46 0.46 0.43 0.41 0.39 0.40 0.43 0.38 0.34 0.34 0.31", "r²SCAN, half a hole": "0.00 0.00 0.00 0.00 0.01 0.03 0.07 0.14 0.22 0.33 0.50 0.72 0.88 0.97 0.93 0.83 0.78 0.84 1.00 1.10 1.12 1.11 0.97 0.82 0.73 0.63 0.52 0.45 0.46 0.53 0.56 0.55 0.53 0.49 0.49 0.52 0.48 0.42 0.43 0.39 0.35", "LAK, whole hole": "0.00 0.00 0.00 0.00 0.00 0.01 0.04 0.11 0.23 0.39 0.60 0.83 0.98 0.98 0.90 0.78 0.71 0.72 0.83 0.91 0.86 0.81 0.70 0.55 0.48 0.45 0.39 0.36 0.36 0.40 0.45 0.44 0.42 0.39 0.39 0.40 0.42 0.37 0.33 0.33 0.30"}, "peaks_in_eV_(and_Mb)": {"r²SCAN, whole hole": "534.3 (1.05), 537.5 (0.94), 543.2 (0.46), 546.0 (0.43)", "r²SCAN, half a hole": "534.6 (0.98), 538.2 (1.13), 543.0 (0.56), 545.5 (0.52)", "LAK, whole hole": "534.2 (0.99), 537.5 (0.91), 543.1 (0.45), 545.9 (0.42)"}, "edge_eV": {"r²SCAN, whole hole": 532.18, "r²SCAN, half a hole": 532.17, "LAK, whole hole": 532.06}, "mean_energy_eV": {"r²SCAN, whole hole": 538.72, "r²SCAN, half a hole": 539.05, "LAK, whole hole": 538.66}}, "absorption_with_the_defect": {"cross-section_in_Mb_at_every_0.5_eV_from_528_eV": {"r²SCAN, whole hole": "0.00 0.00 0.00 0.00 0.00 0.00 0.02 0.08 0.22 0.48 0.72 0.80 0.82 0.86 0.92 0.88 0.75 0.68 0.72 0.80 0.80 0.78 0.78 0.69 0.57 0.52 0.50 0.47 0.47 0.49 0.54 0.54 0.44 0.38 0.38 0.39 0.42 0.44 0.40 0.36 0.35", "r²SCAN, half a hole": "0.00 0.00 0.00 0.00 0.00 0.02 0.06 0.15 0.34 0.50 0.63 0.73 0.78 0.86 0.95 0.89 0.78 0.77 0.90 0.97 0.95 0.97 0.96 0.83 0.74 0.67 0.62 0.59 0.58 0.65 0.70 0.61 0.52 0.49 0.49 0.51 0.54 0.50 0.45 0.43 0.39", "LAK, whole hole": "0.00 0.00 0.00 0.00 0.00 0.01 0.03 0.10 0.26 0.55 0.75 0.78 0.78 0.82 0.89 0.84 0.71 0.65 0.70 0.78 0.76 0.75 0.75 0.66 0.53 0.48 0.46 0.46 0.47 0.49 0.53 0.51 0.42 0.37 0.38 0.39 0.42 0.43 0.39 0.35 0.33"}, "peaks_in_eV_(and_Mb)": {"r²SCAN, whole hole": "535.1 (0.92), 537.7 (0.81), 543.2 (0.56), 546.4 (0.44)", "r²SCAN, half a hole": "535.0 (0.95), 538.7 (0.98), 542.9 (0.70), 545.9 (0.54)", "LAK, whole hole": "535.1 (0.89), 537.6 (0.78), 543.2 (0.54), 546.3 (0.43)"}, "edge_eV": {"r²SCAN, whole hole": 532.07, "r²SCAN, half a hole": 531.78, "LAK, whole hole": 531.97}, "mean_energy_eV": {"r²SCAN, whole hole": 538.91, "r²SCAN, half a hole": 539.18, "LAK, whole hole": 538.85}}, "change_from_the_perfect_film_eV": {"edge": {"r²SCAN, whole hole": -0.1, "r²SCAN, half a hole": -0.39, "LAK, whole hole": -0.08}, "mean energy": {"r²SCAN, whole hole": 0.19, "r²SCAN, half a hole": 0.12, "LAK, whole hole": 0.2}}, "run_times": ["r²SCAN ground state, with core levels and field gradients, in VASP, 2 runs (153 to 154 atoms): 494 to 995 s each on 16 vCPUs (AMD EPYC).", "r²SCAN single point with a core hole, and its absorption at that density, in VASP, 2 runs (153 to 154 atoms): 1,488 to 1,768 s each on 16 vCPUs (Intel Xeon).", "r²SCAN single point with half a core hole, and its absorption at that density, in VASP, 2 runs (153 to 154 atoms): 1,434 to 1,777 s each on 16 vCPUs (AMD EPYC, Intel Xeon).", "LAK single point with a core hole, and its absorption at that density, in VASP, 2 runs (153 to 154 atoms): 1,303 to 2,722 s each on 16 vCPUs (AMD EPYC).", "LAK ground state, with core levels and field gradients, in VASP, 2 runs (153 to 154 atoms): 604 to 692 s each on 16 vCPUs (AMD EPYC, Intel Xeon)."]}